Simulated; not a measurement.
{"formula": "C18H10Cl2O2", "space_group": "P-1", "property": "electric field gradients and quadrupole couplings", "method": {"name": "r²SCAN+rVV10", "program": "dft", "known_error": "In our tests on 74 crystals, 83 quadrupole couplings of various elements lay typically 10% from the measured ones, and within 25% four times in five, though small ones can be far off."}, "notes": ["The gradients are for atoms at rest. Vzz is the tensor's principal value of largest size. A coupling is the size of eQVzz/h, for the isotope's tabulated quadrupole moment Q (Stone, IAEA, INDC(NDS)-0833, 2021). A site's number counts its element's sites in the structure's order.", "Our tests had no ²H. Where water or a CH₃, NH₃ or NH₄ group turns, a measured coupling is an average, and can be far smaller.", "The remaining notes are on the crystal's structure and ground state.", "In a crystal of molecules, the gap in r²SCAN+rVV10 was typically 35 to 45% narrower than by G₀W₀ in our tests."], "caution": "Some of these results are doubtful; see the notes after them.", "values": {"sites": {"C1": {"Vzz_1e21_V_per_m2": -2.29, "asymmetry": 0.88}, "C2": {"Vzz_1e21_V_per_m2": 3.19, "asymmetry": 0.1}, "C3": {"Vzz_1e21_V_per_m2": 2.28, "asymmetry": 0.59}, "C4": {"Vzz_1e21_V_per_m2": 3.02, "asymmetry": 0.16}, "C5": {"Vzz_1e21_V_per_m2": 3.02, "asymmetry": 0.1}, "C6": {"Vzz_1e21_V_per_m2": -2.51, "asymmetry": 0.94}, "C7": {"Vzz_1e21_V_per_m2": 3.7, "asymmetry": 0.02}, "C8": {"Vzz_1e21_V_per_m2": 3.35, "asymmetry": 0.14}, "C9": {"Vzz_1e21_V_per_m2": 3.04, "asymmetry": 0.13}, "C10": {"Vzz_1e21_V_per_m2": 3.07, "asymmetry": 0.15}, "C11": {"Vzz_1e21_V_per_m2": 3.62, "asymmetry": 0.03}, "C12": {"Vzz_1e21_V_per_m2": 4.43, "asymmetry": 0.12}, "C13": {"Vzz_1e21_V_per_m2": 3.44, "asymmetry": 0.37}, "C14": {"Vzz_1e21_V_per_m2": 2.42, "asymmetry": 0.44}, "C15": {"Vzz_1e21_V_per_m2": 3.77, "asymmetry": 0.19}, "C16": {"Vzz_1e21_V_per_m2": 2.31, "asymmetry": 0.51}, "C17": {"Vzz_1e21_V_per_m2": 3.41, "asymmetry": 0.36}, "C18": {"Vzz_1e21_V_per_m2": 4.6, "asymmetry": 0.17}, "H1": {"Vzz_1e21_V_per_m2": 2.81, "asymmetry": 0.06, "isotope": "2H", "quadrupole_coupling_size_MHz": 0.194, "highest_NQR_line_MHz": 0.148}, "H2": {"Vzz_1e21_V_per_m2": 2.84, "asymmetry": 0.05, "isotope": "2H", "quadrupole_coupling_size_MHz": 0.196, "highest_NQR_line_MHz": 0.15}, "H3": {"Vzz_1e21_V_per_m2": 2.85, "asymmetry": 0.06, "isotope": "2H", "quadrupole_coupling_size_MHz": 0.197, "highest_NQR_line_MHz": 0.151}, "H4": {"Vzz_1e21_V_per_m2": 2.94, "asymmetry": 0.04, "isotope": "2H", "quadrupole_coupling_size_MHz": 0.203, "highest_NQR_line_MHz": 0.155}, "H5": {"Vzz_1e21_V_per_m2": 2.89, "asymmetry": 0.06, "isotope": "2H", "quadrupole_coupling_size_MHz": 0.2, "highest_NQR_line_MHz": 0.153}, "H6": {"Vzz_1e21_V_per_m2": 2.81, "asymmetry": 0.07, "isotope": "2H", "quadrupole_coupling_size_MHz": 0.194, "highest_NQR_line_MHz": 0.149}, "H7": {"Vzz_1e21_V_per_m2": 2.84, "asymmetry": 0.05, "isotope": "2H", "quadrupole_coupling_size_MHz": 0.196, "highest_NQR_line_MHz": 0.15}, "H8": {"Vzz_1e21_V_per_m2": 2.9, "asymmetry": 0.06, "isotope": "2H", "quadrupole_coupling_size_MHz": 0.2, "highest_NQR_line_MHz": 0.153}, "H9": {"Vzz_1e21_V_per_m2": 2.83, "asymmetry": 0.08, "isotope": "2H", "quadrupole_coupling_size_MHz": 0.196, "highest_NQR_line_MHz": 0.151}, "H10": {"Vzz_1e21_V_per_m2": 2.79, "asymmetry": 0.04, "isotope": "2H", "quadrupole_coupling_size_MHz": 0.193, "highest_NQR_line_MHz": 0.147}, "O1": {"Vzz_1e21_V_per_m2": -18.0, "asymmetry": 0.33, "isotope": "17O", "quadrupole_coupling_size_MHz": 11.2, "highest_NQR_line_MHz": 3.28}, "O2": {"Vzz_1e21_V_per_m2": -17.9, "asymmetry": 0.28, "isotope": "17O", "quadrupole_coupling_size_MHz": 11.1, "highest_NQR_line_MHz": 3.27}, "Cl1": {"Vzz_1e21_V_per_m2": 37.3, "asymmetry": 0.03, "Vzz_axis": "towards a neighbouring C", "isotope": "35Cl", "quadrupole_coupling_size_MHz": 73.7, "highest_NQR_line_MHz": 36.8}, "Cl2": {"Vzz_1e21_V_per_m2": 36.8, "asymmetry": 0.06, "Vzz_axis": "towards a neighbouring C", "isotope": "35Cl", "quadrupole_coupling_size_MHz": 72.7, "highest_NQR_line_MHz": 36.4}}}, "structure": {"cell": {"a": 6.848, "b": 8.07, "c": 13.775, "alpha": 78.2, "beta": 80.96, "gamma": 65.05}, "sites": [["C", "2i", 0.0587, 0.1891, 0.2732], ["C", "2i", 0.0357, 0.2096, 0.9876], ["C", "2i", 0.0917, 0.4671, 0.1509], ["C", "2i", 0.1227, 0.4443, 0.8752], ["C", "2i", 0.1758, 0.705, 0.0394], ["C", "2i", 0.1574, 0.2958, 0.2194], ["C", "2i", 0.1651, 0.2999, 0.6272], ["C", "2i", 0.1748, 0.1602, 0.58], ["C", "2i", 0.185, 0.2842, 0.9442], ["C", "2i", 0.2404, 0.5438, 0.108], ["C", "2i", 0.2294, 0.438, 0.5747], ["C", "2i", 0.2513, 0.0065, 0.4324], ["C", "2i", 0.2583, 0.0429, 0.3187], ["C", "2i", 0.2479, 0.1566, 0.4797], ["C", "2i", 0.3079, 0.4334, 0.476], ["C", "2i", 0.3195, 0.2925, 0.4281], ["C", "2i", 0.3735, 0.1749, 0.2625], ["C", "2i", 0.4262, 0.2817, 0.3269], ["H", "2i", 0.1063, 0.7993, 0.717], ["H", "2i", 0.1075, 0.3008, 0.705], ["H", "2i", 0.0841, 0.0861, 0.0431], ["H", "2i", 0.1226, 0.0539, 0.6196], ["H", "2i", 0.2923, 0.7624, 0.0057], ["H", "2i", 0.2381, 0.5033, 0.8415], ["H", "2i", 0.2233, 0.5471, 0.6113], ["H", "2i", 0.3501, 0.217, 0.9649], ["H", "2i", 0.4059, 0.4763, 0.128], ["H", "2i", 0.3612, 0.5385, 0.4349], ["O", "2i", 0.2374, 0.8678, 0.4808], ["O", "2i", 0.4581, 0.6367, 0.7075], ["Cl", "2i", 0.3411, 0.8293, 0.2723], ["Cl", "2i", 0.4021, 0.9232, 0.8228]], "relaxed_in": "r²SCAN+rVV10", "starting_structure": "a measured one from the Crystallography Open Database"}, "ground_state": {"method": "r²SCAN+rVV10", "program": "dft", "energy_above_hull_meV_per_atom": 294, "magnetic_order": "none"}, "notes_on_the_results": {"notes": ["By Löwdin's projections, Cl1's p orbital along the axis of Vzz holds 1.26 electrons, and the two across it 1.95 each on average; Cl2's p orbital along the axis of Vzz holds 1.27 electrons, and the two across it 1.95 each on average. These counts move charge from anions to cations, so they compare only between sites with like neighbours, and to about 0.03 electron. In our tests such counts followed large changes of a gradient, but not always those of about 10%.", "Where the asymmetry is near 1, Vzz's sign and axis say little.", "The remaining notes are on the crystal's structure and ground state.", "Its volume ends 7% smaller than in the measured structure from which it began. The calculation leaves out thermal and zero-point expansion."]}, "run_times": {"this_property": ["r²SCAN+rVV10 single point with electric field gradients (64 atoms, 72 k-points): 48 s on 16 vCPUs (Intel Xeon).", "r²SCAN+rVV10 single point (64 atoms, 72 k-points): 79 s on 16 vCPUs (Intel Xeon).", "Together these used 34 vCPU-minutes."]}}